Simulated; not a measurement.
{"series": "exchange with a surface group, as the crystal changes (reaction: Ga(C₂H₅)₃(g) + NH₂* → NH(Ga(C₂H₅)₂)* + C₂H₆(g); face: (10-10); cover of the other sites: none; other atom's group: H)", "what_changes": "the crystal", "about": "These values are gathered from the members' own records, and the series may have further members that aren't given here. A pair of members is compared in the methods that have both. The methods disagree on it if two put it in opposite orders, each by more than any stated margin, and it's otherwise too close to tell if one is within that margin. Signs are counted likewise. A percentage is null where the mean size is within the margin. Agreement between methods doesn't show that they're right.", "quantities": [{"quantity": "the barrier from the lowest earlier minimum on the surface to the saddle, in eV", "methods_and_checks": ["Plane-wave PAW DFT on slabs in the DFT code, with no zero-point terms. A learned potential proposed the structures, r²SCAN+rVV10 converged them, and any other method is a single point on those. This sort of step hasn't been checked against measurements. Where 17 of our saddles' energies from the gas were set against experiments, mostly for small molecules on silicon and metals, r²SCAN+rVV10 was off by 0.38 eV on average (70% of their mean size), and too low in 16. On the same structures the error was 0.30 eV (55%) in rev-vdW-DF2, 0.28 eV (51%) in RPBE. RPBE has no dispersion term, so can put a state that dispersion binds, as it does a large adsorbed molecule, far too high. The methods' agreement is therefore also counted without it."], "members": [{"member": "AlN, at a surface Al atom", "note": "Its own record lists a doubt. In its lowest product a fragment is also bonded to a further atom of the surface, and other members may have missed such a form.", "r²SCAN+rVV10": 1.82, "HSE06-D3(BJ)": 1.87, "rev-vdW-DF2": 1.75, "RPBE": 1.7, "ωB97M-V": 2.01}, {"member": "InN, at a surface In atom", "note": "Its own record lists a doubt. Its largest rise ends at a product far above its lowest. Its barrier is out of a deeper well, in which a ligand has passed to the surface. In its lowest product a fragment is also bonded to a further atom of the surface, and other members may have missed such a form.", "r²SCAN+rVV10": 2.73, "HSE06-D3(BJ)": 2.96, "rev-vdW-DF2": 2.58, "RPBE": 2.62}], "agreement": {"margin": 0.03, "all methods but RPBE": {"on_each_member's_sign": {"agree": 2, "disagree": 0}, "on_each_pair's_order": {"agree": 1, "disagree": 0}}, "all methods": {"on_each_member's_sign": {"agree": 2, "disagree": 0}, "on_each_pair's_order": {"agree": 1, "disagree": 0}}, "HSE06-D3(BJ) against r²SCAN+rVV10": {"on_each_member's_sign": {"agree": 2, "disagree": 0}, "on_each_pair's_order": {"agree": 1, "disagree": 0}, "mean_difference": 0.14, "mean_absolute_difference_as_percent_of_the_mean_size": 6.2, "mean_absolute_difference_in_changes_between_members_as_percent_of_their_mean_size": 19.8}, "rev-vdW-DF2 against r²SCAN+rVV10": {"on_each_member's_sign": {"agree": 2, "disagree": 0}, "on_each_pair's_order": {"agree": 1, "disagree": 0}, "mean_difference": -0.11, "mean_absolute_difference_as_percent_of_the_mean_size": 4.8, "mean_absolute_difference_in_changes_between_members_as_percent_of_their_mean_size": 8.8}, "RPBE against r²SCAN+rVV10": {"on_each_member's_sign": {"agree": 2, "disagree": 0}, "on_each_pair's_order": {"agree": 1, "disagree": 0}, "mean_difference": -0.115, "mean_absolute_difference_as_percent_of_the_mean_size": 5.1, "mean_absolute_difference_in_changes_between_members_as_percent_of_their_mean_size": 1.1}}}, {"quantity": "the largest rise on the whole way from the reactants to the products, any desorption included, in eV", "methods_and_checks": ["Plane-wave PAW DFT on slabs in the DFT code, with no zero-point terms. A learned potential proposed the structures, r²SCAN+rVV10 converged them, and any other method is a single point on those. This sort of step hasn't been checked against measurements. Where 17 of our saddles' energies from the gas were set against experiments, mostly for small molecules on silicon and metals, r²SCAN+rVV10 was off by 0.38 eV on average (70% of their mean size), and too low in 16. On the same structures the error was 0.30 eV (55%) in rev-vdW-DF2, 0.28 eV (51%) in RPBE. RPBE has no dispersion term, so can put a state that dispersion binds, as it does a large adsorbed molecule, far too high. The methods' agreement is therefore also counted without it."], "members": [{"member": "AlN, at a surface Al atom", "note": "Its own record lists a doubt. In its lowest product a fragment is also bonded to a further atom of the surface, and other members may have missed such a form.", "r²SCAN+rVV10": 1.82, "HSE06-D3(BJ)": 1.87, "rev-vdW-DF2": 1.75, "RPBE": 1.7, "ωB97M-V": 2.01}, {"member": "InN, at a surface In atom", "note": "Its own record lists a doubt. Its largest rise ends at a product far above its lowest. Its barrier is out of a deeper well, in which a ligand has passed to the surface. In its lowest product a fragment is also bonded to a further atom of the surface, and other members may have missed such a form.", "r²SCAN+rVV10": 2.8, "HSE06-D3(BJ)": 3.06, "rev-vdW-DF2": 2.58, "RPBE": 2.62}], "agreement": {"margin": 0.03, "all methods but RPBE": {"on_each_member's_sign": {"agree": 2, "disagree": 0}, "on_each_pair's_order": {"agree": 1, "disagree": 0}}, "all methods": {"on_each_member's_sign": {"agree": 2, "disagree": 0}, "on_each_pair's_order": {"agree": 1, "disagree": 0}}, "HSE06-D3(BJ) against r²SCAN+rVV10": {"on_each_member's_sign": {"agree": 2, "disagree": 0}, "on_each_pair's_order": {"agree": 1, "disagree": 0}, "mean_difference": 0.155, "mean_absolute_difference_as_percent_of_the_mean_size": 6.7, "mean_absolute_difference_in_changes_between_members_as_percent_of_their_mean_size": 21.4}, "rev-vdW-DF2 against r²SCAN+rVV10": {"on_each_member's_sign": {"agree": 2, "disagree": 0}, "on_each_pair's_order": {"agree": 1, "disagree": 0}, "mean_difference": -0.145, "mean_absolute_difference_as_percent_of_the_mean_size": 6.3, "mean_absolute_difference_in_changes_between_members_as_percent_of_their_mean_size": 15.3}, "RPBE against r²SCAN+rVV10": {"on_each_member's_sign": {"agree": 2, "disagree": 0}, "on_each_pair's_order": {"agree": 1, "disagree": 0}, "mean_difference": -0.15, "mean_absolute_difference_as_percent_of_the_mean_size": 6.5, "mean_absolute_difference_in_changes_between_members_as_percent_of_their_mean_size": 6.1}}}, {"quantity": "the saddle's energy from the gas, in eV", "methods_and_checks": ["Plane-wave PAW DFT on slabs in the DFT code, with no zero-point terms. A learned potential proposed the structures, r²SCAN+rVV10 converged them, and any other method is a single point on those. This sort of step hasn't been checked against measurements. Where 17 of our saddles' energies from the gas were set against experiments, mostly for small molecules on silicon and metals, r²SCAN+rVV10 was off by 0.38 eV on average (70% of their mean size), and too low in 16. On the same structures the error was 0.30 eV (55%) in rev-vdW-DF2, 0.28 eV (51%) in RPBE. RPBE has no dispersion term, so can put a state that dispersion binds, as it does a large adsorbed molecule, far too high. The methods' agreement is therefore also counted without it."], "members": [{"member": "AlN, at a surface Al atom", "note": "Its own record lists a doubt. In its lowest product a fragment is also bonded to a further atom of the surface, and other members may have missed such a form.", "r²SCAN+rVV10": -0.13, "HSE06-D3(BJ)": -0.34, "rev-vdW-DF2": 0.09, "RPBE": 1.37, "ωB97M-V": 0.03}, {"member": "InN, at a surface In atom", "note": "Its own record lists a doubt. Its largest rise ends at a product far above its lowest. Its barrier is out of a deeper well, in which a ligand has passed to the surface. In its lowest product a fragment is also bonded to a further atom of the surface, and other members may have missed such a form.", "r²SCAN+rVV10": -0.06, "HSE06-D3(BJ)": -0.16, "rev-vdW-DF2": 0.15, "RPBE": 1.24}], "agreement": {"margin": 0.03, "all methods but RPBE": {"on_each_member's_sign": {"agree": 0, "disagree": 2}, "on_each_pair's_order": {"agree": 1, "disagree": 0}}, "all methods": {"on_each_member's_sign": {"agree": 0, "disagree": 2}, "on_each_pair's_order": {"agree": 0, "disagree": 1}}, "HSE06-D3(BJ) against r²SCAN+rVV10": {"on_each_member's_sign": {"agree": 2, "disagree": 0}, "on_each_pair's_order": {"agree": 1, "disagree": 0}, "mean_difference": -0.155, "mean_absolute_difference_as_percent_of_the_mean_size": 163.2, "mean_absolute_difference_in_changes_between_members_as_percent_of_their_mean_size": 157.1}, "rev-vdW-DF2 against r²SCAN+rVV10": {"on_each_member's_sign": {"agree": 0, "disagree": 2}, "on_each_pair's_order": {"agree": 1, "disagree": 0}, "mean_difference": 0.215, "mean_absolute_difference_as_percent_of_the_mean_size": 226.3, "mean_absolute_difference_in_changes_between_members_as_percent_of_their_mean_size": 14.3}, "RPBE against r²SCAN+rVV10": {"on_each_member's_sign": {"agree": 0, "disagree": 2}, "on_each_pair's_order": {"agree": 0, "disagree": 1}, "mean_difference": 1.4, "mean_absolute_difference_as_percent_of_the_mean_size": 1473.7, "mean_absolute_difference_in_changes_between_members_as_percent_of_their_mean_size": 285.7}}}, {"quantity": "the adsorption energy, in eV", "methods_and_checks": ["Plane-wave PAW DFT on slabs in the DFT code, with no zero-point terms. A learned potential proposed the structures, r²SCAN+rVV10 converged them, and any other method is a single point on those. This sort of step hasn't been checked against measurements. Where 17 of our saddles' energies from the gas were set against experiments, mostly for small molecules on silicon and metals, r²SCAN+rVV10 was off by 0.38 eV on average (70% of their mean size), and too low in 16. On the same structures the error was 0.30 eV (55%) in rev-vdW-DF2, 0.28 eV (51%) in RPBE. RPBE has no dispersion term, so can put a state that dispersion binds, as it does a large adsorbed molecule, far too high. The methods' agreement is therefore also counted without it."], "members": [{"member": "AlN, at a surface Al atom", "note": "Its own record lists a doubt. In its adsorbed state a bond of the surface's own has already changed. In its lowest product a fragment is also bonded to a further atom of the surface, and other members may have missed such a form.", "r²SCAN+rVV10": -1.96, "HSE06-D3(BJ)": -2.21, "rev-vdW-DF2": -1.66, "RPBE": -0.33, "ωB97M-V": -1.99}, {"member": "InN, at a surface In atom", "note": "Its own record lists a doubt. In its adsorbed state a bond of the surface's own has already changed. Its largest rise ends at a product far above its lowest. Its barrier is out of a deeper well, in which a ligand has passed to the surface. In its lowest product a fragment is also bonded to a further atom of the surface, and other members may have missed such a form.", "r²SCAN+rVV10": -1.82, "HSE06-D3(BJ)": -2.03, "rev-vdW-DF2": -1.49, "RPBE": -0.28}], "agreement": {"margin": 0.03, "all methods but RPBE": {"on_each_member's_sign": {"agree": 2, "disagree": 0}, "on_each_pair's_order": {"agree": 1, "disagree": 0}}, "all methods": {"on_each_member's_sign": {"agree": 2, "disagree": 0}, "on_each_pair's_order": {"agree": 1, "disagree": 0}}, "HSE06-D3(BJ) against r²SCAN+rVV10": {"on_each_member's_sign": {"agree": 2, "disagree": 0}, "on_each_pair's_order": {"agree": 1, "disagree": 0}, "mean_difference": -0.23, "mean_absolute_difference_as_percent_of_the_mean_size": 12.2, "mean_absolute_difference_in_changes_between_members_as_percent_of_their_mean_size": 28.6}, "rev-vdW-DF2 against r²SCAN+rVV10": {"on_each_member's_sign": {"agree": 2, "disagree": 0}, "on_each_pair's_order": {"agree": 1, "disagree": 0}, "mean_difference": 0.315, "mean_absolute_difference_as_percent_of_the_mean_size": 16.7, "mean_absolute_difference_in_changes_between_members_as_percent_of_their_mean_size": 21.4}, "RPBE against r²SCAN+rVV10": {"on_each_member's_sign": {"agree": 2, "disagree": 0}, "on_each_pair's_order": {"agree": 1, "disagree": 0}, "mean_difference": 1.58, "mean_absolute_difference_as_percent_of_the_mean_size": 83.9, "mean_absolute_difference_in_changes_between_members_as_percent_of_their_mean_size": 64.3}}}, {"quantity": "the reaction energy, in eV", "methods_and_checks": ["Plane-wave PAW DFT on slabs in the DFT code, with no zero-point terms. A learned potential proposed the structures, r²SCAN+rVV10 converged them, and any other method is a single point on those. This sort of step hasn't been checked against measurements. Where 17 of our saddles' energies from the gas were set against experiments, mostly for small molecules on silicon and metals, r²SCAN+rVV10 was off by 0.38 eV on average (70% of their mean size), and too low in 16. On the same structures the error was 0.30 eV (55%) in rev-vdW-DF2, 0.28 eV (51%) in RPBE. RPBE has no dispersion term, so can put a state that dispersion binds, as it does a large adsorbed molecule, far too high. The methods' agreement is therefore also counted without it."], "members": [{"member": "AlN, at a surface Al atom", "note": "Its own record lists a doubt. In its lowest product a fragment is also bonded to a further atom of the surface, and other members may have missed such a form.", "r²SCAN+rVV10": -2.06, "HSE06-D3(BJ)": -2.25, "rev-vdW-DF2": -1.79, "RPBE": -0.77, "ωB97M-V": -2.08}, {"member": "InN, at a surface In atom", "note": "Its own record lists a doubt. Its largest rise ends at a product far above its lowest. Its barrier is out of a deeper well, in which a ligand has passed to the surface. In its lowest product a fragment is also bonded to a further atom of the surface, and other members may have missed such a form.", "r²SCAN+rVV10": -2.14, "HSE06-D3(BJ)": -2.22, "rev-vdW-DF2": -1.78, "RPBE": -0.78}], "agreement": {"margin": 0.03, "all methods but RPBE": {"on_each_member's_sign": {"agree": 2, "disagree": 0}, "on_each_pair's_order": {"agree": 0, "disagree": 0, "too_close_to_tell": 1}}, "all methods": {"on_each_member's_sign": {"agree": 2, "disagree": 0}, "on_each_pair's_order": {"agree": 0, "disagree": 0, "too_close_to_tell": 1}}, "HSE06-D3(BJ) against r²SCAN+rVV10": {"on_each_member's_sign": {"agree": 2, "disagree": 0}, "on_each_pair's_order": {"agree": 0, "disagree": 0, "too_close_to_tell": 1}, "mean_difference": -0.135, "mean_absolute_difference_as_percent_of_the_mean_size": 6.4, "mean_absolute_difference_in_changes_between_members_as_percent_of_their_mean_size": 137.5}, "rev-vdW-DF2 against r²SCAN+rVV10": {"on_each_member's_sign": {"agree": 2, "disagree": 0}, "on_each_pair's_order": {"agree": 0, "disagree": 0, "too_close_to_tell": 1}, "mean_difference": 0.315, "mean_absolute_difference_as_percent_of_the_mean_size": 15.0, "mean_absolute_difference_in_changes_between_members_as_percent_of_their_mean_size": 112.5}, "RPBE against r²SCAN+rVV10": {"on_each_member's_sign": {"agree": 2, "disagree": 0}, "on_each_pair's_order": {"agree": 0, "disagree": 0, "too_close_to_tell": 1}, "mean_difference": 1.33, "mean_absolute_difference_as_percent_of_the_mean_size": 63.1, "mean_absolute_difference_in_changes_between_members_as_percent_of_their_mean_size": 87.5}}}]}